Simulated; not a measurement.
{"formula": "Rb2PuBr6", "space_group": "P4/mnc", "property": "band gap", "method": {"name": "HSE06, without phonons or spin–orbit coupling", "program": "dft", "known_error": "We have no test on such magnets, and in our tests on four magnetic dioxides of actinides HSE06 missed the measured gap by 0.3 eV on average."}, "notes": ["Spin–orbit coupling, which is left out, splits a partly filled f shell, and may change this gap markedly.", "The remaining notes are on the crystal's structure and ground state.", "A partly filled 5f shell has several states in r²SCAN, and a calculation can end in one that is up to 0.1 eV per atom above the lowest, with another gap and another ranking of the magnetic orders.", "r²SCAN puts the filled 5f levels of plutonium too high and the empty ones too low, so the real gap may be much wider than r²SCAN's, as it was by 1.5 to 2 eV in our tests of three dioxides.", "r²SCAN+rVV10 can choose the wrong magnetic order, or give one to a crystal that really has none."], "caution": "The crystal's structure or ground state is in some doubt; see the notes after the results.", "values": {"band_gap_eV": 2.19, "gap_type": "direct", "valence_top_at": "Γ", "conduction_bottom_at": "Γ", "least_direct_gap_eV": 2.19, "band_gap_with_spin_orbit_eV": null}, "structure": {"cell": {"a": 7.517, "c": 11.151}, "sites": [["Rb", "4d", 0, 0.5, 0.25], ["Pu", "2a", 0, 0, 0], ["Br", "4e", 0, 0, 0.2479], ["Br", "8h", 0.2096, 0.2984, 0]], "relaxed_in": "r²SCAN+rVV10", "starting_structure": "a guess, made by putting other elements into another crystal's structure, and relaxing or resizing it with learned potentials"}, "ground_state": {"method": "r²SCAN+rVV10", "program": "dft", "energy_above_hull_meV_per_atom": 0, "band_gap_eV": 0.93, "band_gap_with_spin_orbit_eV": 0.89, "magnetic_order": "ferromagnetic", "kind_of_order_is_decided_in_this_method": false}, "notes_on_the_results": {"notes": ["Both edges belong to the majority spin.", "The valence bands are as high at Z, to within 0.01 eV.", "The conduction bands are as low at R, to within 0.01 eV.", "HSE06 with spin–orbit coupling isn't set up here for magnets. The change that the coupling makes in r²SCAN+rVV10 would leave a gap of 2.15 eV, but what it does to this partly filled shell there needn't hold in HSE06.", "The remaining notes are on the crystal's structure and ground state.", "The ground state's moments on plutonium are the spins alone, without the orbital moments that spin–orbit coupling brings. The real moments on plutonium, and their order, may be quite different, or they may vanish.", "The magnetic order is undecided, since the lowest states are too close to rank with confidence.", "A distortion to a lower symmetry strains the crystal by up to 0.8% and shifts atoms by up to 0.02 Å, which is averaged out in the structure that is given."]}, "run_times": {"this_property": ["HSE06 single point with band energies, 2 runs (18 atoms, 18 k-points, bands at 6 k-points, spin-polarised): 12 to 14 min each on 32 vCPUs (AMD EPYC).", "PBEsol+U single point, 2 runs (18 atoms, 4 k-points, spin-polarised): 13 to 95 s each on 4 vCPUs (AMD EPYC).", "PBEsol+U search for the lowest filling of the orbitals (18 atoms, 4 k-points, spin-polarised, light settings): 2.4 min on 4 vCPUs (AMD EPYC).", "Together these used 14 vCPU-hours."]}}